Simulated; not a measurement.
{"formula": "SrCuBi", "space_group": "P6_3/mmc", "property": "a calculation that gave no result", "of": {"calculation": "the Boltzmann equation for a metal", "settings": {"spin-orbit": false, "functional": "r2SCAN"}}, "method": {"name": "An attempt at harmonic phonons and their coupling to the electrons by linear response in r²SCAN, without spin–orbit coupling, and then at the Boltzmann equation", "program": "dft"}, "caution": "The crystal's structure or ground state is in some doubt; see the notes after the results.", "structure": {"cell": {"a": 4.61, "c": 8.85}, "sites": [["Sr", "2a", 0, 0, 0], ["Cu", "2c", "1/3", "2/3", 0.25], ["Bi", "2d", "1/3", "2/3", 0.75]], "relaxed_in": "r²SCAN+rVV10", "starting_structure": "a calculated one from the Materials Project"}, "ground_state": {"method": "r²SCAN+rVV10", "program": "dft", "energy_above_hull_meV_per_atom": 40, "magnetic_order": "none"}, "notes_on_the_results": {"notes": ["No value is given. The calculation couldn't be completed. There were 2 runs, in which the phonons' mesh, the k-points and the Fermi surface's mesh stood for supercells of the following widths. At 14, 28 and 83 Å, the run couldn't be completed. At 18, 36 and 107 Å, the same happened. For the linear response, the crystal was first relaxed again in r²SCAN, where its volume is 2.0% larger. The second relaxation and the linear response have no dispersion forces.", "The remaining notes are on the crystal's structure and ground state.", "The ground state's bands, in r²SCAN+rVV10, touch or overlap only slightly, and that functional can close a real gap.", "Spin–orbit coupling takes the ground state's density of states at the Fermi level from 0.01 to 0.10 per eV per atom."]}, "run_times": {"this_calculation": ["r²SCAN single point, 2 runs (6 atoms): 11 s (726 k-points) and 14 s (75 k-points) on 4 vCPUs.", "r²SCAN relaxation (6 atoms, 320 k-points, 5 steps): 10 s on 4 vCPUs (AMD EPYC).", "r²SCAN DFPT electron–phonon coupling with its ground state, Boltzmann resistivity and Eliashberg equations, stopped by an error (6 atoms, 144 k-points, 18-point q-mesh): 34 min on 16 vCPUs (AMD EPYC).", "r²SCAN DFPT electron–phonon coupling with its ground state, Boltzmann resistivity and Eliashberg equations, stopped by an error (6 atoms, 256 k-points, 32-point q-mesh): 36 min on 60 vCPUs (Intel Xeon).", "Together these used 45 vCPU-hours."]}}